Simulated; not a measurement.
{"formula": "Cu10Mn2Sb4S13", "space_group": "I-42m", "property": "magnetocrystalline anisotropy and orbital moments", "method": {"name": "r²SCAN with spin–orbit coupling, in the projected form, by second variation, without the spins' canting", "program": "dft", "known_error": "On insulators with first-row d³ or high-spin d⁵ ions in our tests, it missed the measured anisotropy by up to 0.35 meV per magnetic atom. On eight of those in the DFT code, second variation missed by up to 0.13 meV, which was half of that crystal's measured value, and gave the wrong sign for one with a tiny anisotropy. r²SCAN has no unique form for spins that can tilt. On 60 random magnets with small cells, in the DFT code but with older PAW data and coarser k-meshes, the spin–orbit part in its multicollinear form, which we trust less, differed from the projected form's by a median of 21%, and had the other sign for 6."}, "notes": ["The anisotropy is for 0 K, and includes the dipolar energy. We haven't tested the orbital moments against measurements.", "The remaining notes are on the crystal's structure and ground state.", "r²SCAN can choose the wrong magnetic order, or give one to a crystal that really has none."], "caution": "Some of these results are doubtful; see the notes after them.", "values": {"anisotropy_constant_MJ_per_m3": -0.089, "anisotropy_energy_meV_per_magnetic_atom": -0.16, "easy_plane_at_right_angles_to": "c", "direction_is_clear_of_the_known_error": false, "orbital_moments_μB": {"spins along c": {"Mn": 0.004}, "spins along a": {"Mn": 0.007}}}, "structure": {"cell": {"a": 10.282, "c": 10.609}, "sites": [["Cu", "4d", 0, 0.5, 0.25], ["Cu", "8f", 0.2226, 0, 0], ["Cu", "8g", 0.2558, 0, 0.5], ["Mn", "4e", 0, 0, 0.2252], ["Sb", "8i", 0.228, 0.228, 0.2394], ["S", "2a", 0, 0, 0], ["S", "8i", 0.1218, 0.1218, 0.6281], ["S", "16j", 0.1125, 0.3642, 0.8836]], "relaxed_in": "r²SCAN", "starting_structure": "a calculated one from the Materials Project"}, "ground_state": {"method": "r²SCAN", "program": "dft", "energy_above_hull_meV_per_atom": 47, "magnetic_order": "antiferromagnetic"}, "notes_on_the_results": {"notes": ["In the calculated order, spins are opposed in all of the Mn–Mn pairs at 4.78 Å and in all at 5.83 Å. The real crystal's pattern can be another.", "Spin–orbit coupling is added to the collinear state by second variation. In r²SCAN the spin moments within atomic spheres are Mn ±4.06 μB. Without spin–orbit coupling, and on a rough k-mesh, the gap is about 0.8 eV.", "The spins come out lying in the plane at right angles to c. Along c they cost 0.156 meV per magnetic atom more, so K = −0.089 MJ/m³, to within about 0.004 from the k-points and their smearing. In our tests on insulators semilocal functionals have missed by as much as this K, so which direction is easiest is in some doubt.", "In meV per magnetic atom, the energy along a less that along c is made of −0.140 from spin–orbit coupling in second variation and −0.016 from the dipolar fields between the atoms (without a sample's shape). Half the change in each element's spin–orbit energy is Cu +0.011, Mn −0.066, Sb −0.080, S −0.006. That splits what two elements cause together equally between them, and would add up to the first part if second order were exact.", "Orbital moments are means over a site's atoms, projected on orthogonalised (Löwdin) atomic orbitals, in second variation, and positive where parallel to the atom's spin.", "The dipolar part is summed over the spin density of the run without spin–orbit coupling. It leaves out each atom's field on itself, taking an atom to be all the points that lie nearest to it. With touching spheres as the atoms, it would be −0.027 meV per magnetic atom, in place of −0.016.", "In its projected form, r²SCAN sees the spin density only along the direction that is being tested, so a tilt of the spins away from that direction has no exchange field. Symmetry lets the spins cant when they lie along some of these directions. The projected form leaves out the energy of that canting, which can exceed the whole anisotropy, and reverse its sign. Second variation in the multicollinear form, which includes canting but can also give an ion a false anisotropy, above all one of spin ½, would make the whole energy along a less that along c −0.146 meV per magnetic atom, in place of −0.156.", "The finest k-mesh has 216 points, with a smearing of 0.05 eV. The directions are compared by their free energies at that smearing. The PAW data and the cutoff, of 528 eV, are the defaults of the DFT code.", "The remaining notes are on the crystal's structure and ground state.", "Without a U, the gap in r²SCAN of a compound with moments on an open d shell can be several times too narrow."]}, "run_times": {"this_property": ["r²SCAN single point (29 atoms, 3×3×3 k-mesh, spin-polarised): 42 s on 8 vCPUs (Intel Xeon).", "NumPy and SciPy, dipolar sum over the spin density: 29 s on 8 vCPUs (Intel Xeon).", "r²SCAN single point with force-theorem magnetic anisotropy, continued from the converged state, 2 runs (29 atoms, 3×3×3 k-mesh, 6×6×6 k-mesh for the non-self-consistent bands, spin-polarised): 5.4 to 5.8 min each on 8 vCPUs (Intel Xeon).", "Together these used 1.7 vCPU-hours."]}}